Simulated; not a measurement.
{"material": "amorphous Si₈₂H₁₈ at 2.229 g/cm³", "nominal_atomic_percent": {"H": 18.0, "Si": 82.0}, "how_its_cells_were_made": "Learned potentials (NEPs) cooled 6 melts of about 111 atoms (starting temperature 1900 to 2100 K) at 4.7 to 290 K/ps, at the stated density. Of several coolings of each, the amorphous one of lowest energy was annealed by the learned potential PET-MAD. The amorphous ones were 4 from NEP89 and 2 from the NEP fitted to PBEsol. VASP, in r²SCAN+rVV10 without spin, then relaxed each glass's atoms at 0 K. Springs hindered gas molecules from forming while it was hot. The density is an input. So fast a quench leaves far more dangling bonds than a real film has, and the composition may really crystallise or unmix.", "cell": "Number 1 of 6. One cell's values scatter about the glass's.", "atoms_in_the_cell": {"H": 20, "Si": 92}, "structure": {"method": "A learned potential's quench, last relaxed in r²SCAN+rVV10 by our DFT code.", "cubic_cell_side_angstrom": 12.472, "positions_angstrom": {"H": [[8.24, 1.08, 10.81], [10.61, 1.89, 7.81], [1.73, 12.39, 4.17], [12.33, 3.45, 3.85], [9.47, 6.07, 9.51], [7.41, 4.36, 10.01], [6.43, 4.71, 7.83], [8.58, 1.71, 7.25], [11.0, 2.29, 5.4], [3.61, 3.73, 9.13], [4.88, 4.89, 5.2], [4.85, 3.31, 4.14], [2.77, 0.08, 8.26], [10.56, 8.96, 2.23], [10.77, 4.82, 8.97], [0.61, 0.94, 3.24], [8.5, 3.6, 8.54], [9.29, 1.88, 9.46], [6.97, 3.41, 4.48], [5.04, 3.52, 6.93]], "Si": [[0.71, 3.06, 8.55], [9.06, 8.18, 3.75], [5.96, 9.73, 5.19], [4.88, 5.73, 10.4], [8.9, 11.51, 7.72], [0.69, 8.89, 0.54], [10.68, 6.19, 4.1], [2.29, 3.57, 12.0], [6.75, 11.21, 6.81], [2.06, 5.55, 2.57], [2.6, 2.86, 9.81], [2.05, 12.14, 5.61], [7.78, 4.23, 7.41], [8.07, 12.29, 11.57], [6.27, 8.99, 11.72], [10.15, 9.79, 8.8], [8.63, 7.13, 1.69], [10.07, 7.44, 12.31], [6.06, 1.73, 9.27], [3.84, 2.21, 4.07], [4.91, 2.08, 7.28], [0.14, 6.73, 3.06], [9.69, 2.32, 4.44], [5.65, 10.11, 8.57], [9.48, 0.14, 3.62], [7.22, 3.13, 0.15], [10.27, 11.64, 11.97], [2.35, 12.14, 0.68], [8.31, 1.15, 8.62], [7.69, 2.69, 5.6], [6.26, 0.84, 5.88], [4.47, 0.93, 0.44], [0.55, 2.82, 0.92], [7.77, 5.17, 2.92], [4.24, 6.23, 5.38], [3.94, 10.82, 4.69], [10.15, 9.18, 5.55], [12.32, 10.24, 7.86], [1.67, 3.6, 6.54], [9.33, 3.97, 11.95], [11.31, 2.9, 11.37], [6.73, 8.44, 1.42], [12.41, 8.75, 6.08], [1.43, 10.19, 9.57], [11.17, 5.45, 6.24], [11.14, 4.33, 1.08], [2.49, 5.81, 6.86], [12.17, 3.64, 5.32], [7.22, 12.23, 2.88], [2.75, 9.86, 0.94], [3.96, 8.95, 11.61], [6.19, 3.69, 10.55], [11.83, 1.19, 8.31], [3.11, 6.65, 9.0], [11.78, 9.83, 2.18], [9.06, 8.25, 7.45], [12.0, 4.58, 9.78], [0.21, 8.67, 10.78], [0.73, 8.91, 3.84], [2.31, 3.23, 2.63], [1.77, 5.74, 0.2], [0.37, 6.76, 7.19], [2.93, 0.58, 9.65], [7.24, 9.87, 3.2], [10.94, 11.95, 1.78], [4.92, 0.26, 10.71], [4.03, 3.15, 1.06], [9.86, 4.18, 3.06], [5.13, 0.27, 3.9], [12.16, 6.66, 0.75], [5.98, 4.51, 1.57], [8.87, 6.06, 10.87], [3.51, 9.11, 9.27], [0.73, 6.64, 9.62], [3.77, 6.73, 12.16], [10.19, 11.56, 5.66], [5.19, 6.69, 1.51], [2.96, 1.74, 6.15], [6.82, 0.8, 0.84], [9.02, 6.01, 6.74], [6.84, 8.12, 8.19], [0.47, 0.68, 1.78], [5.98, 7.56, 6.06], [3.73, 7.0, 3.27], [11.65, 0.6, 10.63], [6.79, 7.13, 10.34], [10.49, 9.46, 11.1], [1.32, 12.11, 10.98], [12.32, 12.14, 6.58], [2.99, 9.24, 3.2], [6.44, 10.97, 10.59], [7.76, 6.59, 4.84]]}}, "density": {"method": "It's an input.", "g_per_cm3": 2.23}, "pressure": {"method": "The static pressure at that density, in r²SCAN+rVV10 by our DFT code.", "known_error": "It was within 1.5 GPa of VASP's in 19 films. It depends on the quench, and isn't a prediction of a deposited film's stress.", "gpa": 1.7}, "thermal_conductivity": {"method": "Calculated by the harmonic theory of Allen and Feldman, in r²SCAN+rVV10 without spin, by our plane-wave PAW DFT code. That relaxed the cell's atoms again at its volume, to 0.003 eV/Å, and found its force constants by perturbation theory, at 500 eV and the k-point (¼, ¼, ¼). They were interpolated to 4×4×4 wavevectors. The long-ranged forces of the Born charges are left out in this cell, where the filled and empty levels at that k-point, which may be a defect's, lie within 0.5 eV, and the levels there are smeared by 0.05 eV. A mode's diffusivity sums its couplings to the others by the heat flux, and we gave that sum's delta function a Gaussian's standard deviation of 1.1 meV, which is four spacings of the lower half of the modes. The modes have Bose–Einstein statistics, and the structure is frozen at every temperature. Anharmonicity, the long free paths of sound waves, any electrons' heat and a film's interfaces are left out.", "known_error": "It failed its check, and can read far too low. For 17 films of silicon nitride, silicon and carbon at room temperature, it gave a median 0.7 of the measured value, and 0.4 to 1.0 for eight in ten. It told them apart no better than one constant does. Hydrogenated silicon came out at a third of the measured value, and a bulk diamond-like carbon at under a tenth. Three carbon films read 0.8 to 1.5 at room temperature, and 0.4 to 0.9 at 100 K.", "cautions": ["Some of these results are doubtful; see the notes after them."], "at_300_k_w_per_m_k": 0.651, "along_x_y_and_z_at_300_k_w_per_m_k": [0.67, 0.676, 0.608], "by_temperature_w_per_m_k": {"100 K": 0.401, "150 K": 0.517, "200 K": 0.585, "250 K": 0.626, "300 K": 0.651, "400 K": 0.68, "500 K": 0.694, "600 K": 0.702}, "notes_on_the_results": {"cautions": ["In this cell, halving or doubling the Gaussian changes the value at 100 K by 14%."]}}, "run_times": ["r²SCAN+rVV10 relaxation, perturbation theory and Allen–Feldman sums in our DFT code (112 atoms): 1,656 s on 16 vCPUs (AMD EPYC)."]}